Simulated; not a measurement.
{"formula": "ZrOsP", "space_group": "P-62m", "property": "vacancy", "of": {"defect": "P vacancy", "site": ["P", "1a", 0, 0, 0], "charge": 0}, "method": {"name": "r²SCAN supercell, relaxed in a fixed cell", "program": "dft", "known_error": "In 25 pure metals the vacancy's energy was 0.3 eV from the measured one on average and up to 1.1 eV off; no alloy or metallic compound was checked, and of magnetic compounds only two oxides, whose O vacancies were 0.3 and 0.9 eV too high."}, "notes": ["It is in a supercell of 54 atoms that repeats every 10.0 Å.", "In the compound the chemical potential of P is at most its element's, and wherever it is lower, the vacancy costs less by as much.", "An element's sites are numbered in the order in which the structure lists them.", "The values leave out spin–orbit coupling.", "The remaining notes are on the crystal's structure and ground state.", "A real form can lie above another if it is made at high pressure or temperature. DFT can also misrank two forms, as r²SCAN puts rutile above anatase, and hcp Co above bcc."], "caution": "The crystal's structure or ground state is in some doubt; see the notes after the results.", "structure": {"cell": {"a": 6.423, "c": 3.864}, "sites": [["Zr", "3f", 0.4168, 0, 0], ["Os", "3g", 0.7535, 0, 0.5], ["P", "1a", 0, 0, 0], ["P", "2d", "1/3", "2/3", 0.5]], "relaxed_in": "r²SCAN", "starting_structure": "a calculated one from the Materials Project"}, "values": {"formation_energy_with_its_atom_put_in_its_element_eV": 1.59, "the_same_with_no_atom_moved_eV": 2.37, "element_as": "black P (space group Cmce; measured enthalpies usually start from red P or else from white P, which lies higher)", "change_of_net_moment_muB": 0.0}, "ground_state": {"method": "r²SCAN", "program": "dft", "energy_above_hull_meV_per_atom": 26, "magnetic_order": "none"}, "notes_on_the_results": {"notes": ["Of the sites that DFT relaxed, the cheapest is P1.", "Relaxing moves the nearest atoms: 6 Os by 0.07 Å outwards; 3 Zr by 0.36 Å inwards.", "A learned potential (PET-OMat) gave DFT its first guess, and found no other low minimum by pushing the atoms around this vacancy. From the undistorted crystal, DFT reached the same energy. A further site was relaxed only with that potential, which puts P2 higher, though it can misrank them.", "The remaining notes are on the crystal's structure and ground state.", "Another structure of this formula, one from the Materials Project in space group Pnma, lies 15 meV per atom below the crystal."]}, "run_times": {"this_property": ["The learned potential PET-OMat, relaxations of a supercell with a vacancy (53 atoms, 2 defect positions): 31 s on 16 vCPUs (AMD EPYC).", "r²SCAN relaxation in a fixed cell, 3 runs (3×3×3 k-mesh): from 30 s (53 atoms, 5 steps) to 56 s (53 atoms, 6 steps) on 16 vCPUs (Intel Xeon), summing to 2.2 min.", "r²SCAN single point, 6 runs (53 atoms): from 20 s (3×3×3 k-mesh) to 1.7 min (243 k-points) on 16 vCPUs, summing to 4.3 min.", "r²SCAN single point, 2 runs (9 atoms): 11 s (162 k-points) and 29 s (1,458 k-points) on 4 vCPUs (Intel Xeon).", "Together these used 1.9 vCPU-hours.", "Its runs, timed or not, include those on the perfect crystal, but not any shared ones behind its element's energy."]}}